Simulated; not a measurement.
{"formula": "Sc2RhGe3", "space_group": "Cm", "property": "Bader charges", "method": {"name": "r²SCAN, with Bader's analysis of the density", "program": "our DFT code", "known_error": "In our tests on over 100 crystals, our DFT code's and VASP's mean charges of an element differed by 0.01 e in the median, and by about 0.3 e at most, in perchlorates, where our DFT code's match a calculation with all the electrons."}, "notes": ["Sites are numbered by element in the order of the structure's list, and are given only where an element's atoms differ by 0.05 e or more.", "A Bader charge is not an oxidation state: in a salt it's usually smaller, and in an alloy it also counts how the atoms share the space.", "Our own script averages the atoms' charges, and gives any maximum of the density on a bond between two like atoms of a non-metal or metalloid to those atoms.", "Electrons between the atoms, as in an electride, count as an atom's unless the density has a maximum there."], "structure": {"cell": {"a": 9.869, "b": 4.255, "c": 6.527, "beta": 129.86}, "sites": [["Sc", "2a", 0, 0, 0], ["Sc", "2a", 0.1063, 0, 0.6002], ["Rh", "2a", 0.3761, 0, 0.5654], ["Ge", "2a", 0.3857, 0, 0.1921], ["Ge", "2a", 0.6836, 0, 0.9467], ["Ge", "2a", 0.7254, 0, 0.4101]], "relaxed_in": "r²SCAN", "starting_structure": "a calculated one from the Alexandria database"}, "values": {"mean_charges_e": {"Sc": 1.53, "Rh": -1.25, "Ge": -0.6}, "charges_of_unlike_sites_e": {"Ge1": -0.68, "Ge2": -0.69, "Ge3": -0.44}, "mean_basin_volumes_Å3": {"Sc": 11.6, "Rh": 21.5, "Ge": 20.2}}, "ground_state": {"method": "r²SCAN", "program": "our DFT code", "energy_above_hull_meV_per_atom": 102, "magnetic_order": "none"}, "run_times": {"this_property": ["Our DFT code, r²SCAN single point with Bader charges (6 atoms, 900 k-points): 80 s on 4 vCPUs (Intel Xeon)."]}}